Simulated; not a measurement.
{"formula": "Cu2O(SO4)", "space_group": "C2/m", "property": "relaxed structure and ground state", "method": {"name": "HSEsol", "program": "dft", "in_general": "The crystal is relaxed with density functional theory in a plane-wave PAW code, using HSEsol, a hybrid of PBEsol with a quarter of exact exchange at short range, with spin. DFT starts from a learned potential's guess (PET-MAD or PET-OMat) where that lies near the starting structure, and from the starting structure too where the guess goes far. A few collinear magnetic orders are tried wherever a moment survives, and the relaxation keeps the starting symmetry unless such an order lowers it. All this is at 0 K, for perfectly ordered crystals, without zero-point energy, spin–orbit coupling, a Hubbard U or long-range dispersion forces. Here r²SCAN relaxes each crystal first and searches its magnetic orders. HSEsol then relaxes it again on a coarser k-mesh, and its energy is corrected to the usual mesh by the change that r²SCAN shows between the two. In HSE06, where we tested it, that leaves an error of about 2 meV per atom in an insulator, and up to 20 in a metal. Where both functionals give a crystal no moments and a gap of over 0.15 eV, and r²SCAN shows that the coarser mesh displaces its structure, that is corrected in the same way.", "caveats": ["HSEsol keeps HSE06's screening length, which HSE06's authors chose partly by its agreement with 13 solids' measured band gaps, and this crystal may have been among them."]}, "caution": "Some of these results are doubtful; see the notes after them.", "values": {"volume_Å3_per_atom": 11.73, "density_g_per_cm3": 4.23, "formation_energy_eV_per_atom": -1.145, "band_gap_eV": 3.37, "least_direct_gap_eV": 3.38, "magnetic_order": "antiferromagnetic", "net_spin_moment_μB_per_formula_unit": 0.0, "largest_atomic_spin_moment_μB": 0.74}, "structure": {"cell": {"a": 9.321, "b": 6.264, "c": 7.653, "beta": 122.85}, "sites": [["Cu", "4e", 0.25, 0.25, 0], ["Cu", "4i", 0.0719, 0, 0.2166], ["S", "4i", 0.3998, 0, 0.6867], ["O", "4i", 0.1507, 0, 0.0223], ["O", "4i", 0.2943, 0, 0.4603], ["O", "4i", 0.3009, 0, 0.7811], ["O", "8j", 0.0117, 0.3082, 0.752]], "relaxed_in": "HSEsol", "starting_structure": "a measured one from the Crystallography Open Database", "before_relaxation": {"space_group": "C2/m", "cell": {"a": 9.37, "b": 6.319, "c": 7.639, "beta": 122.34}, "sites": [["Cu", "4e", 0.25, 0.25, 0], ["Cu", "4i", 0.0721, 0, 0.2182], ["S", "4i", 0.3976, 0, 0.6843], ["O", "4i", 0.1514, 0, 0.0217], ["O", "4i", 0.2947, 0, 0.4593], ["O", "4i", 0.2962, 0, 0.7768], ["O", "8j", 0.0084, 0.3094, 0.7502]]}}, "measured": ["Measured at an unlisted temperature: a = 9.370 Å, b = 6.319 Å, c = 7.639 Å and β = 122.34° (Effenberger, Monatshefte für Chemie - Chemical Monthly, 1985; COD 9009694). The relaxed volume is 1.8% smaller. In the measured cell, the relaxed fractional coordinates put every atom within 0.04 Å of its measured place."], "notes_on_the_results": {"notes": ["Relaxed Cu₂O(SO₄): space group C2/m, 16 atoms in the primitive cell, 11.73 Å³ per atom, 4.23 g/cm³", "Neighbours: Cu1 has 6 O (2 at 1.87, 2 at 2.02 and 2 at 2.52 Å) [CuO₆ octahedron, uneven bonds, angles 80 to 100°]. Cu2 has 5 O at 1.88 to 2.14 Å [distorted CuO₅ trigonal bipyramid]. S has 4 O (1 at 1.45, 1 at 1.46 and 2 at 1.49 Å). O1 has 4 Cu (2 at 1.87, 1 at 1.88 and 1 at 1.98 Å). O2 has 1 S at 1.46 Å and 1 Cu at 1.89 Å (S–O–Cu 148°). O3 has 1 S at 1.45 Å and 2 Cu at 2.52 Å. O4 has 1 S at 1.49 Å and 2 Cu at 2.02 and 2.14 Å. The shortest Cu–Cu distance is 2.82 Å.", "Formation energy: −1.145 eV per atom, from fcc Cu (space group Fm-3m), orthorhombic S₈ (space group Fddd) and O₂ molecules.", "Magnetism: antiferromagnetic, with no net moment. Spins are parallel out to 2.82 Å, and opposed in half of the Cu1–Cu2 pairs at 2.97 Å and in all of the Cu1–Cu1 pairs at 3.13 Å. The spins form (010) layers 1.6 Å apart, two up and two down. The moments within atomic spheres, whose radii are about 0.4 of each atom's shortest bond and so grow with it, are Cu1 ±0.74; Cu2 ±0.73; O1 ±0.16; O4 ±0.05 and ±0.02 μB. r²SCAN searched the magnetic orders from 15 collinear starts, and its best with opposed spins was then relaxed in HSEsol, as were parallel spins. In HSEsol it lies 1.6 meV per Cu below them. In r²SCAN itself, the best order with opposed spins lies 11.7 meV per Cu below parallel spins.", "This order shifts atoms by up to 0.01 Å, which is averaged out in the structure above.", "r²SCAN had relaxed the crystal to 11.91 Å³ per atom.", "Band gap (HSEsol): 3.37 eV, indirect. The least direct gap is 3.38 eV. That is in the zone of the magnetic cell, which is twice as large as the crystal's primitive cell and folds its bands. On this structure r²SCAN's gap is 1.11 eV, and direct."]}, "run_times": {"this_calculation": ["r²SCAN single point, 9 runs: from 8 s (16 atoms, 36 k-points, spin-polarised) to 27 s (16 atoms, 60 k-points, spin-polarised, light settings) on 4 vCPUs, summing to 2.6 min.", "r²SCAN single point, 17 runs (spin-polarised): from 5 s (32 atoms, 36 k-points, light settings) to 21 s (32 atoms, 100 k-points) on 16 vCPUs, summing to 2.9 min.", "r²SCAN relaxation, 3 runs (spin-polarised): from 16 s (32 atoms, 24 k-points, 7 steps) to 20 s (16 atoms, 100 k-points, 8 steps) on 16 vCPUs, summing to 53 s.", "HSEsol single point, 4 runs (spin-polarised): from 1.8 min (16 atoms, 36 k-points) to 6.3 min (32 atoms, 18 k-points) on 16 vCPUs (AMD EPYC), summing to 15 min.", "PBEsol+U single point, 4 runs (spin-polarised): from 9 s (16 atoms, 16 k-points) to 26 s (32 atoms, 8 k-points) on 4 vCPUs (Intel Xeon), summing to 66 s.", "PBEsol+U search for the lowest filling of the orbitals, 2 runs (spin-polarised, light settings): 44 s (32 atoms, 8 k-points) and 65 s (16 atoms, 16 k-points) on 4 vCPUs (Intel Xeon).", "HSEsol relaxation, 2 runs (spin-polarised): 10 min (16 atoms, 36 k-points, 7 steps) and 31 min (32 atoms, 18 k-points, 8 steps) on 16 vCPUs.", "r²SCAN single point with band energies, 2 runs (32 atoms, 100 k-points, spin-polarised): 40 s (bands at 48 k-points) and 56 s (bands at 85 k-points) on 16 vCPUs (AMD EPYC).", "HSEsol single point with band energies (32 atoms, 24 k-points, bands at 3 k-points, spin-polarised): 11 min on 16 vCPUs (AMD EPYC).", "Together these used 20 vCPU-hours."]}}